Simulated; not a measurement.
{"material": "amorphous Ga₂O₃ on monolayer MoS₂", "family": "amorphous insulators on monolayer channels", "design": {"channel": "MoS2", "host": "Ga", "guest": null, "share": 0.1, "nitrogen": 0}, "what": "one periodic stack of amorphous Ga₂O₃ and monolayer MoS₂, with two interfaces", "formula": "Ga54Mo12H8O85S24", "method": "A stack is periodic, with one perfect trigonal prismatic sheet of 12 formula units between the two faces of a film of the insulator. The film was melted and quenched alone by the learned potential PET-MAD, with every mass set to 25 u, and four hydrogens on each face, which extra anions balance (two H₂O in an oxide). Restraints kept it within 21 Å, the anions apart, and each hydrogen on an anion near its face. That potential, with D3's dispersion, laid the sheet on the film and set the stack's height. Then r²SCAN+rVV10 relaxed its atoms for up to about eight steps at Γ, and r²SCAN at one other k-point lined up the sheet and the film's middle by the potentials at their atoms. The insulator's edges are medians over 6 cells of the glass alone, which PET-MAD quenched and r²SCAN relaxed. They are from PBE0 with 1/ε∞ of exact exchange, in one snapshot of PET-MAD's zero-point and 300 K vibrations. The sheet is cut from the 2H crystal, as r²SCAN+rVV10 relaxes that. Its edges are the free sheet's in HSE06, each moved as spin–orbit coupling moves r²SCAN's. The code is our DFT code, but for the crystal, the spin–orbit shifts and the glass's ε∞, which are VASP's.", "check_against_measurements": {"summary": "This method failed its check, against 20 barriers for holes by photoemission on MoS₂ and WS₂ of one or more layers. A change of insulator was 1.31 eV off (root mean square), where 0.5 was allowed and predicting no change gives 1.28. The values were 1.0 eV off, and the worst, one each of TiO₂ and ZnO, 2.5 eV. Three changes of channel on silica were 0.95 eV off, against 0.57. Six conduction edges by internal photoemission were from 0.4 eV too low to 1.4 eV too high. These figures are from before hydrogen was tethered to the anions in the melt. The channel's gap, which the barrier for electrons subtracts, is unchecked, as are the density, the permittivity and the bonds.", "properties": {}}, "caveats": ["The barriers rest on the dipoles of the film's faces, which the potential and the assumed amount of hydrogen set, and the standard errors leave that out. The potential feels no long-range field, and nothing keeps a film unpolarised. So a stack's barriers are for the film's middle, between faces whose own can differ by 2 eV. An insulator that is grown on a sheet may meet it quite differently, and its screening of the sheet's gap isn't included.", "A stack has a gap if r²SCAN gives it over 0.3 eV at its one k-point. The others are averaged in, and the mean is unsound if they are the majority.", "By our own rule, a cell is partly crystallised if its cations' strongest Bragg peak is over half a perfect crystal's. Glassy ones have 0.15 to 0.4 of it, and some lie between.", "The hybrid's gaps of these glasses can miss those of real films by about 2 eV either way. Silica's is 9.9 eV against a measured 8.9 (Afanas'ev and Stesmans, 2000).", "The quick quench leaves defects in some films, such as molecules of water, or silicon with under four anions."], "this_stack": {"electron_barrier_ev": 0.633, "hole_barrier_ev": 1.965, "r2scan_gap_at_one_k_point_ev": 2.134}, "mean_of_all_stacks": {"electron_barrier_ev": 0.221, "hole_barrier_ev": 2.376, "percent_with_a_gap": 100.0}, "partly_crystallised": false, "strongest_bragg_peak_of_the_cations": 0.33, "closest_pair_across_without_hydrogen": {"atoms": "S–O", "angstrom": 2.8}, "hydrogens_on_no_anion": 0, "oxygens_with_two_or_more_hydrogens": 0, "quench_ps": 15.0, "structure_from_learned_potential": {"lattice_angstrom": [[11.0, 0.0, 0.0], [-5.5, 9.526, 0.0], [0.0, 0.0, 26.14]], "sites_fractional": [["Mo", 0.173, 0.6704, 0.0536], ["S", 0.8403, 0.336, 0.9926], ["S", 0.8385, 0.3347, 0.1112], ["Mo", 0.339, 0.0028, 0.0527], ["S", 0.0073, 0.6701, 0.9932], ["S", 0.0046, 0.6699, 0.112], ["Mo", 0.1725, 0.169, 0.0528], ["S", 0.8399, 0.8365, 0.9929], ["S", 0.8391, 0.8359, 0.1118], ["Mo", 0.3405, 0.5035, 0.0536], ["S", 0.0059, 0.1691, 0.9932], ["S", 0.0053, 0.1685, 0.1123], ["Mo", 0.5061, 0.8361, 0.0528], ["S", 0.1745, 0.5047, 0.9955], ["S", 0.172, 0.5025, 0.1131], ["Mo", 0.5057, 0.3364, 0.0519], ["S", 0.1728, 0.0029, 0.9932], ["S", 0.1726, 0.0027, 0.1122], ["Mo", 0.6728, 0.6702, 0.0521], ["S", 0.3383, 0.3369, 0.9932], ["S", 0.3401, 0.3358, 0.1123], ["Mo", 0.8392, 0.0018, 0.0525], ["S", 0.5053, 0.6698, 0.9933], ["S", 0.5076, 0.6708, 0.1124], ["Mo", 0.6727, 0.1687, 0.0519], ["S", 0.3391, 0.8358, 0.9936], ["S", 0.3403, 0.8379, 0.1125], ["Mo", 0.8389, 0.5025, 0.052], ["S", 0.5051, 0.1687, 0.9927], ["S", 0.5067, 0.1705, 0.1116], ["Mo", 0.0059, 0.8364, 0.0525], ["S", 0.6726, 0.5035, 0.9924], ["S", 0.6714, 0.5033, 0.1109], ["Mo", 0.0057, 0.3352, 0.0528], ["S", 0.6725, 0.0012, 0.993], ["S", 0.6732, 0.0033, 0.1119], ["O", 0.7639, 0.6504, 0.581], ["O", 0.1758, 0.6918, 0.8186], ["O", 0.2986, 0.4699, 0.4227], ["O", 0.3964, 0.9298, 0.4123], ["Ga", 0.2205, 0.8803, 0.5704], ["Ga", 0.0693, 0.1505, 0.3998], ["Ga", 0.7608, 0.1787, 0.3331], ["O", 0.6299, 0.2238, 0.5944], ["Ga", 0.8956, 0.5894, 0.6004], ["O", 0.5206, 0.8853, 0.7452], ["O", 0.2295, 0.7971, 0.3116], ["Ga", 0.9317, 0.4291, 0.4155], ["Ga", 0.8451, 0.9952, 0.568], ["O", 0.943, 0.9689, 0.373], ["O", 0.983, 0.3815, 0.4749], ["O", 0.7543, 0.1432, 0.7258], ["Ga", 0.2919, 0.602, 0.4612], ["O", 0.1856, 0.5036, 0.2803], ["O", 0.8062, 0.9116, 0.7354], ["Ga", 0.3008, 0.682, 0.2972], ["O", 0.9113, 0.7023, 0.6617], ["Ga", 0.4853, 0.1142, 0.5523], ["O", 0.6196, 0.6868, 0.6725], ["Ga", 0.5515, 0.9122, 0.4366], ["O", 0.1582, 0.6628, 0.4636], ["O", 0.0045, 0.9959, 0.5521], ["O", 0.4662, 0.5565, 0.5652], ["Ga", 0.2317, 0.2168, 0.2951], ["O", 0.9174, 0.6446, 0.2912], ["O", 0.2348, 0.2482, 0.2268], ["Ga", 0.6028, 0.8248, 0.3233], ["O", 0.6123, 0.4665, 0.828], ["O", 0.4122, 0.9181, 0.5514], ["O", 0.8747, 0.3241, 0.2872], ["Ga", 0.8369, 0.5562, 0.7114], ["O", 0.6137, 0.2167, 0.7872], ["O", 0.9126, 0.2288, 0.6414], ["O", 0.2399, 0.843, 0.6432], ["O", 0.0743, 0.6951, 0.5651], ["Ga", 0.3206, 0.5374, 0.743], ["Ga", 0.589, 0.6285, 0.8321], ["Ga", 0.2851, 0.4113, 0.5494], ["O", 0.5035, 0.1437, 0.6846], ["O", 0.9208, 0.7095, 0.7647], ["Ga", 0.059, 0.5407, 0.5248], ["O", 0.216, 0.1458, 0.4333], ["O", 0.3927, 0.3769, 0.3219], ["Ga", 0.3288, 0.8055, 0.7743], ["O", 0.8667, 0.5473, 0.86], ["Ga", 0.6071, 0.2198, 0.4298], ["Ga", 0.3151, 0.9997, 0.6831], ["O", 0.2177, 0.4489, 0.8007], ["O", 0.6611, 0.8689, 0.3948], ["O", 0.045, 0.5422, 0.3652], ["Ga", 0.8052, 0.8208, 0.411], ["Ga", 0.0387, 0.7061, 0.3478], ["Ga", 0.249, 0.6795, 0.6524], ["O", 0.8021, 0.4349, 0.65], ["O", 0.6086, 0.5864, 0.3786], ["O", 0.8101, 0.4614, 0.2002], ["Ga", 0.4639, 0.5493, 0.6376], ["O", 0.7372, 0.7773, 0.2994], ["O", 0.1258, 0.4732, 0.8933], ["Ga", 0.6042, 0.3232, 0.6528], ["O", 0.9083, 0.4684, 0.7577], ["Ga", 0.5592, 0.0698, 0.7383], ["O", 0.8866, 0.444, 0.5571], ["Ga", 0.9881, 0.6174, 0.8056], ["Ga", 0.8209, 0.2814, 0.5959], ["O", 0.4905, 0.1837, 0.4885], ["O", 0.5576, 0.4765, 0.4849], ["O", 0.5999, 0.1705, 0.3562], ["Ga", 0.6456, 0.645, 0.528], ["O", 0.3222, 0.0791, 0.591], ["O", 0.5043, 0.6323, 0.7691], ["Ga", 0.2906, 0.2119, 0.622], ["O", 0.8194, 0.1429, 0.5476], ["O", 0.6384, 0.4379, 0.7173], ["Ga", 0.1676, 0.146, 0.7433], ["O", 0.1417, 0.2206, 0.8612], ["Ga", 0.8698, 0.0852, 0.6926], ["Ga", 0.2199, 0.8517, 0.4503], ["O", 0.6672, 0.4297, 0.3034], ["Ga", 0.5051, 0.2891, 0.3352], ["O", 0.4128, 0.7108, 0.6213], ["Ga", 0.6928, 0.538, 0.4332], ["O", 0.1052, 0.2446, 0.3375], ["O", 0.0494, 0.0247, 0.2711], ["Ga", 0.7932, 0.7662, 0.6392], ["O", 0.9717, 0.1096, 0.4612], ["O", 0.8619, 0.6821, 0.3842], ["O", 0.4597, 0.7601, 0.4816], ["O", 0.3381, 0.1198, 0.3176], ["O", 0.5032, 0.3071, 0.4055], ["O", 0.4194, 0.5275, 0.8686], ["O", 0.3107, 0.4535, 0.6833], ["O", 0.2234, 0.527, 0.5272], ["O", 0.7481, 0.0183, 0.3045], ["O", 0.8755, 0.2263, 0.8282], ["O", 0.9064, 0.2659, 0.3808], ["O", 0.064, 0.0226, 0.7936], ["O", 0.1039, 0.5095, 0.6369], ["O", 0.8361, 0.9524, 0.6377], ["O", 0.0594, 0.2152, 0.7137], ["O", 0.469, 0.3674, 0.6308], ["O", 0.3411, 0.9681, 0.7518], ["O", 0.1402, 0.8666, 0.3897], ["Ga", 0.616, 0.7921, 0.7297], ["O", 0.4263, 0.6784, 0.3451], ["Ga", 0.1053, 0.3506, 0.6568], ["O", 0.2679, 0.6657, 0.724], ["O", 0.6793, 0.102, 0.4526], ["Ga", 0.313, 0.3611, 0.8345], ["Ga", 0.893, 0.8583, 0.7861], ["Ga", 0.2698, 0.5985, 0.855], ["Ga", 0.8306, 0.4583, 0.2678], ["Ga", 0.546, 0.3373, 0.7735], ["Ga", 0.4172, 0.513, 0.3683], ["O", 0.7576, 0.7812, 0.8361], ["O", 0.4794, 0.8131, 0.2665], ["Ga", 0.8101, 0.2811, 0.7758], ["Ga", 0.0416, 0.3204, 0.8543], ["Ga", 0.3087, 0.9605, 0.3515], ["Ga", 0.7452, 0.6198, 0.3246], ["Ga", 0.8869, 0.9651, 0.3062], ["Ga", 0.4031, 0.29, 0.4657], ["O", 0.2814, 0.26, 0.5199], ["Ga", 0.4819, 0.7917, 0.5573], ["O", 0.4248, 0.7787, 0.8459], ["Ga", 0.0494, 0.3869, 0.3242], ["O", 0.7622, 0.4113, 0.432], ["O", 0.1879, 0.2964, 0.6046], ["O", 0.2231, 0.1022, 0.6827], ["O", 0.3501, 0.278, 0.7796], ["Ga", 0.1227, 0.0759, 0.4989], ["O", 0.7687, 0.7199, 0.4699], ["O", 0.668, 0.8311, 0.5503], ["O", 0.193, 0.9407, 0.5037], ["Ga", 0.8651, 0.1872, 0.4798], ["H", 0.4994, 0.889, 0.2435], ["H", 0.056, 0.0607, 0.2366], ["H", 0.8388, 0.5563, 0.1906], ["H", 0.2722, 0.347, 0.2213], ["H", 0.71, 0.4925, 0.8407], ["H", 0.1019, 0.1319, 0.8385], ["H", 0.8881, 0.6161, 0.8865], ["H", 0.4254, 0.8381, 0.8735]]}, "structure_after_r2scan": {"lattice_angstrom": [[11.0, 0.0, 0.0], [-5.5, 9.526, 0.0], [0.0, 0.0, 26.14]], "sites_fractional": [["Mo", 0.2492, 0.7328, 0.0457], ["S", 0.9151, 0.398, 0.9854], ["S", 0.9164, 0.3993, 0.1048], ["Mo", 0.4154, 0.0661, 0.045], ["S", 0.0828, 0.7319, 0.9853], ["S", 0.0813, 0.732, 0.1049], ["Mo", 0.2483, 0.2322, 0.0453], ["S", 0.9159, 0.8999, 0.985], ["S", 0.9156, 0.8993, 0.1047], ["Mo", 0.4166, 0.5661, 0.0457], ["S", 0.0816, 0.2332, 0.9857], ["S", 0.0818, 0.2327, 0.105], ["Mo", 0.5823, 0.8991, 0.0452], ["S", 0.2518, 0.5679, 0.9865], ["S", 0.2493, 0.5658, 0.1055], ["Mo", 0.5814, 0.3983, 0.0451], ["S", 0.2485, 0.066, 0.9853], ["S", 0.2482, 0.0654, 0.1049], ["Mo", 0.7491, 0.7334, 0.0446], ["S", 0.4148, 0.3987, 0.9856], ["S", 0.4152, 0.3981, 0.1052], ["Mo", 0.9154, 0.066, 0.0452], ["S", 0.5816, 0.7323, 0.9852], ["S", 0.5834, 0.7332, 0.105], ["Mo", 0.7488, 0.2327, 0.0454], ["S", 0.4152, 0.8988, 0.9855], ["S", 0.4161, 0.9, 0.105], ["Mo", 0.9156, 0.5651, 0.0449], ["S", 0.5822, 0.2325, 0.9853], ["S", 0.5817, 0.2322, 0.1049], ["Mo", 0.082, 0.8989, 0.0449], ["S", 0.7481, 0.5654, 0.9853], ["S", 0.7488, 0.5668, 0.1039], ["Mo", 0.0827, 0.3999, 0.0451], ["S", 0.7487, 0.0659, 0.9855], ["S", 0.7489, 0.0659, 0.105], ["O", 0.7494, 0.6382, 0.5827], ["O", 0.1549, 0.6798, 0.8203], ["O", 0.282, 0.4545, 0.4259], ["O", 0.3761, 0.9134, 0.414], ["Ga", 0.2037, 0.8673, 0.5729], ["Ga", 0.0508, 0.1315, 0.4018], ["Ga", 0.7416, 0.1635, 0.3355], ["O", 0.6118, 0.2091, 0.5964], ["Ga", 0.8792, 0.576, 0.603], ["O", 0.5044, 0.8738, 0.7411], ["O", 0.2097, 0.7802, 0.3129], ["Ga", 0.9144, 0.4148, 0.418], ["Ga", 0.8264, 0.9804, 0.5691], ["O", 0.9208, 0.9509, 0.3757], ["O", 0.9656, 0.3668, 0.4773], ["O", 0.7413, 0.1351, 0.7283], ["Ga", 0.273, 0.5868, 0.4635], ["O", 0.1671, 0.486, 0.2824], ["O", 0.7906, 0.9001, 0.7361], ["Ga", 0.2814, 0.6651, 0.2991], ["O", 0.8957, 0.6905, 0.6645], ["Ga", 0.4666, 0.0996, 0.5544], ["O", 0.6049, 0.6733, 0.6731], ["Ga", 0.5314, 0.897, 0.4387], ["O", 0.1387, 0.6472, 0.466], ["O", 0.9868, 0.9815, 0.5544], ["O", 0.4493, 0.5433, 0.567], ["Ga", 0.2124, 0.2013, 0.2974], ["O", 0.8973, 0.6233, 0.2913], ["O", 0.217, 0.2293, 0.229], ["Ga", 0.5828, 0.8088, 0.3254], ["O", 0.5895, 0.4536, 0.831], ["O", 0.3943, 0.9038, 0.5544], ["O", 0.8559, 0.3081, 0.2898], ["Ga", 0.8172, 0.5432, 0.7137], ["O", 0.597, 0.2051, 0.7891], ["O", 0.8958, 0.2167, 0.6428], ["O", 0.2233, 0.8316, 0.6464], ["O", 0.058, 0.6817, 0.568], ["Ga", 0.3048, 0.5252, 0.7444], ["Ga", 0.5708, 0.6193, 0.8331], ["Ga", 0.2683, 0.3969, 0.5513], ["O", 0.4862, 0.1315, 0.6866], ["O", 0.8962, 0.6944, 0.7687], ["Ga", 0.042, 0.5269, 0.5273], ["O", 0.199, 0.1286, 0.4349], ["O", 0.3734, 0.3614, 0.3244], ["Ga", 0.3134, 0.7936, 0.7756], ["O", 0.8428, 0.5195, 0.8608], ["Ga", 0.5887, 0.2043, 0.432], ["Ga", 0.298, 0.9867, 0.687], ["O", 0.1989, 0.4374, 0.8019], ["O", 0.6394, 0.8513, 0.3971], ["O", 0.028, 0.5261, 0.3673], ["Ga", 0.7806, 0.7986, 0.4116], ["Ga", 0.0178, 0.6873, 0.3487], ["Ga", 0.2331, 0.6685, 0.655], ["O", 0.7834, 0.4232, 0.6522], ["O", 0.5913, 0.5733, 0.3807], ["O", 0.7742, 0.4147, 0.2004], ["Ga", 0.4478, 0.5357, 0.6393], ["O", 0.7178, 0.7611, 0.3021], ["O", 0.1066, 0.4625, 0.8946], ["Ga", 0.5866, 0.3102, 0.6548], ["O", 0.8914, 0.4573, 0.7589], ["Ga", 0.5465, 0.0595, 0.7393], ["O", 0.8698, 0.4303, 0.5594], ["Ga", 0.9672, 0.6036, 0.8083], ["Ga", 0.8019, 0.2655, 0.5969], ["O", 0.4713, 0.1677, 0.4903], ["O", 0.538, 0.4601, 0.4875], ["O", 0.5806, 0.1554, 0.3586], ["Ga", 0.629, 0.6297, 0.5298], ["O", 0.3035, 0.0664, 0.5923], ["O", 0.4897, 0.619, 0.7688], ["Ga", 0.2725, 0.1977, 0.6247], ["O", 0.8019, 0.1288, 0.5488], ["O", 0.6191, 0.4243, 0.7198], ["Ga", 0.1507, 0.1359, 0.7458], ["O", 0.1275, 0.211, 0.8634], ["Ga", 0.8532, 0.0741, 0.6943], ["Ga", 0.1989, 0.8355, 0.4522], ["O", 0.6461, 0.4122, 0.3048], ["Ga", 0.4854, 0.2728, 0.3374], ["O", 0.3964, 0.6985, 0.6236], ["Ga", 0.6709, 0.5182, 0.435], ["O", 0.0848, 0.2272, 0.3399], ["O", 0.0317, 0.0054, 0.2756], ["Ga", 0.7795, 0.7555, 0.6407], ["O", 0.9568, 0.0965, 0.4636], ["O", 0.8437, 0.6637, 0.3845], ["O", 0.4394, 0.7461, 0.4839], ["O", 0.3176, 0.1037, 0.3205], ["O", 0.4878, 0.2964, 0.4077], ["O", 0.4001, 0.5225, 0.8691], ["O", 0.2942, 0.4412, 0.6847], ["O", 0.2063, 0.5132, 0.5298], ["O", 0.7285, 0.0025, 0.3073], ["O", 0.8567, 0.2132, 0.8313], ["O", 0.8858, 0.2498, 0.3837], ["O", 0.0463, 0.0118, 0.7959], ["O", 0.0877, 0.4983, 0.6397], ["O", 0.818, 0.9404, 0.639], ["O", 0.0429, 0.2039, 0.7155], ["O", 0.4515, 0.3537, 0.6324], ["O", 0.3266, 0.9578, 0.7554], ["O", 0.1189, 0.8479, 0.3913], ["Ga", 0.6002, 0.7801, 0.7294], ["O", 0.4059, 0.6623, 0.3477], ["Ga", 0.0885, 0.3389, 0.6585], ["O", 0.25, 0.6526, 0.7265], ["O", 0.6604, 0.0859, 0.4546], ["Ga", 0.2966, 0.3536, 0.8362], ["Ga", 0.8748, 0.8481, 0.7883], ["Ga", 0.2474, 0.588, 0.8549], ["Ga", 0.8067, 0.4372, 0.2675], ["Ga", 0.5275, 0.3245, 0.7762], ["Ga", 0.3986, 0.4977, 0.3707], ["O", 0.7356, 0.7757, 0.8369], ["O", 0.4597, 0.7943, 0.2681], ["Ga", 0.794, 0.2716, 0.7789], ["Ga", 0.0232, 0.3065, 0.8571], ["Ga", 0.2869, 0.9427, 0.3533], ["Ga", 0.7265, 0.6021, 0.3256], ["Ga", 0.8671, 0.9493, 0.3088], ["Ga", 0.3839, 0.2738, 0.4676], ["O", 0.2621, 0.2452, 0.5214], ["Ga", 0.4638, 0.7767, 0.5594], ["O", 0.4067, 0.7663, 0.8388], ["Ga", 0.0299, 0.3709, 0.3264], ["O", 0.7443, 0.3953, 0.4347], ["O", 0.1705, 0.2826, 0.6066], ["O", 0.2068, 0.0898, 0.6858], ["O", 0.3321, 0.2679, 0.7817], ["Ga", 0.1052, 0.0611, 0.5011], ["O", 0.75, 0.7017, 0.4712], ["O", 0.6502, 0.8167, 0.5511], ["O", 0.1735, 0.9248, 0.5058], ["Ga", 0.8478, 0.1725, 0.4807], ["H", 0.4795, 0.8668, 0.2434], ["H", 0.0383, 0.0288, 0.2395], ["H", 0.763, 0.49, 0.1868], ["H", 0.2481, 0.3268, 0.2226], ["H", 0.6823, 0.4736, 0.8462], ["H", 0.0881, 0.1214, 0.8413], ["H", 0.8779, 0.527, 0.895], ["H", 0.4307, 0.8375, 0.8648]]}, "definitions": "The barrier for holes is the channel's valence edge less the insulator's, and that for electrons is the insulator's conduction edge less the channel's. By our own rule, the glass's valence edge passes over one filled level for every 20 anions, which in oxides usually puts it 0.2 to 0.7 eV under the highest, and with nitrogen can put it further. Its conduction edge passes over up to as many empty levels that are spread over fewer than ten atoms.", "run_times": ["r²SCAN and HSE06 on the channel in our DFT code, 2 runs (3 to 12 atoms): 8 to 30 s each on 16 vCPUs (AMD EPYC, Intel Xeon).", "melt, quench and vibrations of the glass with PET-MAD, 6 runs (125 atoms): 2,142 to 2,286 s each on 4 vCPUs (AMD EPYC).", "r²SCAN relaxation of the glass in our DFT code, 6 runs (125 atoms): 135 to 645 s each on 16 vCPUs (AMD EPYC, Intel Xeon).", "levels of the glass in our DFT code, once with HSE06 and twice with dielectric-dependent PBE0, 6 runs (125 atoms): 434 to 827 s each on 16 vCPUs (AMD EPYC).", "melt and quench of the film with PET-MAD, 16 runs (147 atoms): 1,385 to 2,966 s each on 4 vCPUs (AMD EPYC, Intel Xeon).", "relaxation of the sheet on the film with PET-MAD and D3, 16 runs (183 atoms): 419 to 687 s each on 4 vCPUs (AMD EPYC).", "r²SCAN+rVV10 relaxation of the stack in our DFT code, 15 runs (183 atoms): 72 to 253 s each on 16 vCPUs (AMD EPYC, Intel Xeon).", "r²SCAN+rVV10 relaxation of the stack in our DFT code, with no result as it stopped with an error, 2 runs: 187 to 217 s each on 16 vCPUs (AMD EPYC)."]}